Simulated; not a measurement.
{"molecule": "Cu(nacnac)(CO)", "what": "The cross section and rate for the ionisation of carbonyl(N,N'-dimethyl-2,4-pentanediiminato)copper by electrons, with its polarisability, in the gas", "formula": "C8H13CuN2O", "ligands": {"nacnac": "N,N'-dimethyl-2,4-pentanediiminato", "CO": "carbonyl"}, "about": "Each species is calculated as one molecule in vacuum, in its lowest form found. Molecules are chosen to fill series, and some have never been made.", "series": ["The ions of Cu(CO)X, in the gas", "The ions of Cu(nacnac)L (L neutral), in the gas"], "method": {"structure": "The lowest form found of the neutral, a singlet, from starts that the learned potential OrbMol-v2 proposed. It was relaxed in ωB97X-D3(BJ), in PySCF.", "cross_section": "The binary-encounter-Bethe (BEB) model of Kim and Rudd (Phys. Rev. A 50, 3954), a formula with no fitted constant, on the binding and kinetic energies of Hartree–Fock orbitals from PySCF 2.15.1. Those are in def2-TZVP. The level with the largest share (99%) of the orbital that ωB97X-D3(BJ)'s ion lacks is moved to ωB97M-V's vertical ionisation energy, as is any that lies above that, and the others keep Hartree–Fock's energies, which are often too deep. The rates depend strongly on those levels, so they're rougher than the peak. It's the total over all the ions that a collision gives, but leaves out excitation followed by autoionisation. Orbitals of like energies are listed together. Atoms beyond Ne have that basis uncontracted, and SBKJC core potentials, after Huo and Kim (Chem. Phys. Lett. 319, 576). Ionisation from those cores is left out.", "on_G₀W₀'s_levels": "The same sum, on ωB97X-D3(BJ)'s orbitals in that basis, with their binding energies from PySCF's G₀W₀ (density-fitted, by analytic continuation), and with no level moved. Each estimates a band of the photoelectron spectrum, without spin–orbit coupling, though beyond about 20 eV a real band often breaks up into satellites. Levels that DFT puts deeper than 40 eV only keep DFT's energies, and are marked so. A level's make-up is Löwdin's, in the free atoms' orbitals.", "dipole_and_polarisability": "ωB97M-V without its VV10 term, in PySCF, with all electrons in x2c-TZVPPall and diffuse functions. The polarisability is the electronic part alone, from the dipole in small static fields."}, "checks_against_measurements": ["On 1 measured peak cross section of a transition metal's compound, BEB on Hartree–Fock's levels is off by 0.30 Å² (2.0%), but that is too few to judge. BEB on G₀W₀'s levels is off by 9.7%.", "The rates, and the cross sections away from the peak, aren't checked.", "On 23 measured first photoelectron bands of transition metals' compounds (mostly closed shells), G₀W₀ is off by a mean of 0.25 eV (2.6%) and at most 0.7 eV, which passes the limit of 5% that was set beforehand. Their deeper levels aren't checked.", "On 16 measured polarisabilities (of hydrides, halides, three metallocenes and OsO4), ωB97M-V is off by a mean of 0.31 Å³ (3.6%), which passes the limit of 6% that was set beforehand, as do its trends. It had no case like this one, so this counts as unchecked."], "doubts": ["Some of these results are doubtful; see the notes after them."], "vertical_ionisation_energy_eV": {"ωB97M-V": 6.74, "PBE0-D3(BJ)": 6.72, "r²SCAN-D4": 6.76, "B2GP-PLYP-D3(BJ)": 7.0}, "Hartree–Fock_orbitals_[binding_eV,kinetic_eV,electrons]": [[7.1, 37.1, 2, "moved to the ionisation energy"], [9.3, 110.1, 2], [10.3, 54.7, 2], [11.5, 97.8, 2], [11.9, 59.0, 2], [12.3, 207.3, 2], [13.0, 120.5, 2], [13.5, 223.0, 4], [13.6, 46.4, 2], [13.6, 183.0, 2], [14.1, 73.2, 2], [14.6, 28.6, 4], [14.7, 32.8, 2], [14.7, 41.5, 2], [15.4, 35.6, 2], [15.9, 46.8, 2], [16.4, 27.3, 4], [17.1, 34.5, 2], [17.7, 37.7, 2], [17.9, 55.9, 4], [18.4, 73.7, 2], [18.8, 45.4, 2], [20.4, 42.2, 2], [22.5, 70.9, 2], [23.9, 40.5, 2], [24.8, 39.2, 2], [25.6, 36.0, 2], [26.9, 38.6, 2], [28.0, 40.7, 2], [32.7, 48.5, 4], [41.7, 78.0, 2], [92.1, 137.6, 6], [140.8, 72.3, 2], [305.7, 435.9, 14], [310.1, 436.2, 2], [422.4, 601.9, 4], [562.8, 794.4, 2]], "BEB_cross_section_Å²": {"8 eV": 0.385, "10 eV": 1.02, "12 eV": 1.82, "15 eV": 3.49, "20 eV": 8.05, "30 eV": 15.8, "50 eV": 23.1, "70 eV": 25.3, "100 eV": 25.5, "200 eV": 21.5, "500 eV": 13.4, "1000 eV": 8.35}, "its_peak": {"eV": 86, "Å²": 25.6}, "BEB_rate_coefficient_for_Maxwellian_electrons_m³_per_s": {"kT = 2 eV": {"value": 1.2e-15, "with_the_methods'_highest_and_lowest_ionisation_energies": [1.1e-15, 1.3e-15]}, "kT = 3 eV": {"value": 6.5e-15, "with_the_methods'_highest_and_lowest_ionisation_energies": [6e-15, 6.6e-15]}, "kT = 5 eV": {"value": 3.4e-14, "with_the_methods'_highest_and_lowest_ionisation_energies": [3.2e-14, 3.4e-14]}, "kT = 10 eV": {"value": 1.6e-13, "with_the_methods'_highest_and_lowest_ionisation_energies": [1.6e-13, 1.6e-13]}}, "on_G₀W₀'s_levels": {"G₀W₀_levels_[binding_eV,kinetic_eV,electrons,make-up]": [[6.9, 41.4, 2, "46% N 2p, 45% C 2p"], [7.9, 127.8, 2, "35% N 2p, 32% Cu 3d"], [9.0, 203.6, 2, "67% Cu 3d"], [9.1, 115.1, 2, "33% N 2p, 31% Cu 3d"], [9.4, 218.8, 2, "79% Cu 3d"], [9.8, 203.4, 2, "74% Cu 3d"], [10.3, 183.1, 2, "68% Cu 3d"], [10.9, 125.1, 2, "42% C 2p, 41% Cu 3d"], [11.2, 103.8, 2, "30% N 2p, 30% Cu 3d"], [11.3, 69.7, 2, "45% C 2p"], [12.6, 37.7, 2, "56% C 2p, 29% H 1s"], [12.6, 57.0, 2, "51% C 2p, 23% H 1s"], [13.7, 34.6, 2, "55% C 2p, 33% H 1s"], [13.8, 28.9, 6, "60% C 2p, 35% H 1s"], [14.3, 34.2, 2, "58% C 2p, 29% H 1s"], [14.5, 44.1, 2, "51% C 2p, 30% N 2p"], [15.1, 26.4, 4, "57% C 2p, 24% H 1s"], [15.4, 46.0, 2, "50% C 2p"], [16.0, 56.1, 2, "36% C 2p"], [16.1, 36.8, 2, "51% C 2p, 20% N 2p"], [16.2, 55.8, 4, "62% O 2p, 30% C 2p"], [16.8, 41.2, 2, "35% C 2p, 25% N 2p"], [18.1, 42.7, 2, "49% C 2p, 22% C 2s"], [19.4, 69.7, 2, "49% O 2p, 22% C 2s"], [20.9, 41.6, 2, "39% C 2s, 25% H 1s"], [21.9, 40.6, 2, "38% C 2s, 29% H 1s"], [22.4, 36.8, 2, "41% C 2s, 27% H 1s"], [23.4, 39.7, 2, "50% C 2s, 22% H 1s"], [24.0, 41.5, 2, "52% C 2s"], [27.6, 49.3, 4, "40% N 2s, 33% C 2s"], [35.4, 79.1, 2, "58% O 2s"], [79.3, 137.5, 6, "100% Cu 3p", "DFT's"], [123.1, 72.1, 2, "98% Cu 3s", "DFT's"], [280.2, 435.5, 16, "99% C 1s", "DFT's"], [391.7, 601.4, 4, "100% N 1s", "DFT's"], [525.7, 793.7, 2, "100% O 1s", "DFT's"]], "BEB_cross_section_Å²": {"8 eV": 0.303, "10 eV": 1.12, "12 eV": 2.25, "15 eV": 4.68, "20 eV": 10.6, "30 eV": 19.6, "50 eV": 27.6, "70 eV": 29.9, "100 eV": 29.8, "200 eV": 25.0, "500 eV": 15.5, "1000 eV": 9.68}, "its_peak": {"eV": 83, "Å²": 30.1}, "BEB_rate_coefficient_for_Maxwellian_electrons_m³_per_s": {"kT = 2 eV": 1.4e-15, "kT = 3 eV": 8e-15, "kT = 5 eV": 4.2e-14, "kT = 10 eV": 2e-13}, "agreement": "Its first level, at 6.89 eV, is 2% above ωB97M-V's vertical ionisation energy. Its peak is 17% above that on Hartree–Fock's levels, and its rate at kT = 3 eV is 23% above theirs."}, "in_ωB97M-V": {"dipole_moment_D": 0.24, "mean_polarisability_Å³": 22.4}, "atoms_in_ωB97X-D3(BJ)_Å": "Cu 0.000 0.000 0.000; C 3.002 -0.052 3.028; C 1.682 -0.117 2.284; N 1.668 0.074 0.974; C 2.931 0.342 0.296; C 0.538 -0.386 3.066; C -0.813 -0.508 2.672; C -1.808 -0.805 3.777; N -1.246 -0.381 1.428; C -2.673 -0.534 1.169; H 3.708 -0.804 2.643; H 3.478 0.933 2.898; H 2.861 -0.228 4.102; H 2.745 0.475 -0.778; H 3.653 -0.487 0.407; H 3.422 1.260 0.664; H 0.725 -0.518 4.132; H -2.339 -1.750 3.584; H -2.572 -0.014 3.841; H -1.309 -0.881 4.751; H -3.283 0.212 1.709; H -2.863 -0.402 0.096; H -3.048 -1.534 1.451; C -0.309 0.229 -1.774; O -0.501 0.374 -2.885", "notes_on_the_results": {"doubts": ["In the reference determinant of B2GP-PLYP-D3(BJ), Cu(nacnac)(CO)⁺ at the neutral's structure is a mixture of spins (⟨S²⟩ is 0.94, against 0.75 for a pure doublet), which makes B2GP-PLYP-D3(BJ) less sure."]}, "run_times": ["ωB97X-D3(BJ) relaxations of a neutral species, with its vibrations, and its single points in four functionals and with spin–orbit coupling, and its ions at that structure, its Hartree–Fock orbitals and its dipole in small fields, in PySCF (25 atoms): 1,766 s on 16 vCPUs (AMD EPYC).", "ωB97X-D3(BJ) single points of a neutral and its cation, with the neutral's Hartree–Fock orbitals and G0W0 levels, in PySCF (25 atoms): 406 s on 16 vCPUs (AMD EPYC)."]}